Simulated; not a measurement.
{"formula": "Ni2Pt", "space_group": "C2/m", "property": "surface energy and work function", "of": {"face": "(0 0 1)", "terminations": ["Ni, with Pt at 0.88 Å beneath it as cut", "Pt, with Ni at 0.78 Å beneath it as cut"]}, "method": {"name": "r²SCAN on a slab", "program": "dft", "known_error": "In our r²SCAN tests on four faces of Fe and Ni, work functions were 0.25 to 1.0 eV too low, and Fe's mean surface energy matched measurement; other magnets' are untested."}, "notes": ["The slab was started in the crystal's magnetic order, and no other was tried at the face.", "The surface stress is rough: in our test on one face of a metal, it went from 0.8 to 1.9 N/m with the mesh and the thickness.", "The moments are sizes, for each element's outermost atoms, however deep those lie. Each is within a sphere whose radius is about 0.4 of its atom's shortest bond, so a change in that bond at the face changes the value by that alone.", "The cut breaks 33.4 Ni–Pt (2.58 to 2.64 Å), 20.0 Ni–Ni (2.59 to 2.63 Å) and 13.4 Pt–Pt (2.72 Å) bonds per nm², for the two new faces together.", "The slab's two sides differ, so its energy and stress are their means, and any pair of numbers is in the order of the terminations.", "The slab is bare and stoichiometric. A learned potential (PET-OMat) chose its cut and starting positions, from which r²SCAN relaxed it, with its middle held. A reconstruction may have been missed, and no other thickness was tried.", "The values leave out spin–orbit coupling.", "The remaining notes are on the crystal's structure and ground state.", "r²SCAN can give a metal moments that are too large, or that the real one lacks, and can choose the wrong order."], "structure": {"cell": {"a": 8.098, "b": 3.696, "c": 5.171, "beta": 107.14}, "sites": [["Ni", "2a", 0, 0, 0], ["Ni", "2c", 0, 0, 0.5], ["Ni", "4i", 0.3316, 0, 0.1641], ["Pt", "4i", 0.34, 0, 0.6791]], "relaxed_in": "r²SCAN", "starting_structure": "a calculated one from the Alexandria database", "slab": {"atoms": 18, "thickness_A": 14.8, "surface_cell": {"a": 3.7, "b": 4.45, "gamma": 114.5}}}, "values": {"mean_surface_energy_J_per_m2": 2.26, "work_function_eV": [4.7, 4.86], "mean_tensile_surface_stress_averaged_over_directions_N_per_m": 2.2, "outer_atoms_move_out_from_slab_middle_A": [{"Ni": -0.29}, {"Pt": -0.05}], "moment_within_spheres_of_topmost_atoms_μB": [{"Ni": 1.0, "Pt": 0.36}, {"Ni": 1.03, "Pt": 0.41}], "their_moment_within_spheres_in_the_crystal_μB": [{"Ni": 0.89, "Pt": 0.38}, {"Ni": 0.93, "Pt": 0.38}]}, "ground_state": {"method": "r²SCAN", "program": "dft", "energy_above_hull_meV_per_atom": 9, "magnetic_order": "ferromagnetic"}, "notes_on_the_results": {"notes": ["Another cut of this face gives 2.22 J/m².", "Another cut of this face gives 2.31 J/m²."]}, "run_times": {"this_property": ["The learned potential PET-OMat, first guess at the structure, which DFT may not use (6 atoms): 11 s on 4 vCPUs (AMD EPYC).", "The learned potential PET-OMat, screening and relaxations of candidate slabs, 3 runs (at most 96 atoms): from 22 s (1 face) to 2.6 min (15 faces) on 16 vCPUs, summing to 3.5 min.", "r²SCAN relaxation in a fixed cell, 6 runs (spin-polarised, cell with vacuum): from 30 s (18 atoms, 70 k-points, 4 steps) to 6.8 min (36 atoms, 35 k-points, 4 steps) on 16 vCPUs, summing to 23 min.", "r²SCAN single point, 11 runs (spin-polarised): from 27 s (6 atoms, 3,150 k-points) to 5.6 min (36 atoms, 104 k-points, cell with vacuum) on 16 vCPUs, summing to 23 min.", "Together these used 13 vCPU-hours.", "These runs were for 6 cuts of its faces together."]}}